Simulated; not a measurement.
{"formula": "VFe6Si5", "space_group": "Immm", "property": "Bader charges", "method": {"name": "r²SCAN, with Bader's analysis of the density", "program": "our DFT code", "known_error": "In our tests on over 100 crystals, our DFT code's and VASP's mean charges of an element differed by 0.01 e in the median, and by about 0.3 e at most, in perchlorates, where our DFT code's match a calculation with all the electrons."}, "notes": ["Sites are numbered by element in the order of the structure's list, and are given only where an element's atoms differ by 0.05 e or more.", "A Bader charge is not an oxidation state: in a salt it's usually smaller, and in an alloy it also counts how the atoms share the space.", "Our own script averages the atoms' charges, and gives any maximum of the density on a bond between two like atoms of a non-metal or metalloid to those atoms.", "Electrons between the atoms, as in an electride, count as an atom's unless the density has a maximum there.", "The remaining notes are on the crystal's structure and ground state.", "r²SCAN puts the magnetic metals Cr, Fe and Co too low in energy beside many of their compounds, so one that has been made can seem unstable, most of all where that element is among its competing phases.", "r²SCAN can give a metal moments that are too large, or that the real one lacks, and can choose the wrong order."], "caution": "The crystal's structure or ground state is in some doubt; see the notes after the results.", "structure": {"cell": {"a": 3.913, "b": 5.444, "c": 11.78}, "sites": [["V", "2a", 0, 0, 0], ["Fe", "4h", 0, 0.245, 0.5], ["Fe", "8l", 0, 0.2528, 0.1685], ["Si", "2d", 0.5, 0, 0.5], ["Si", "4i", 0, 0, 0.3319], ["Si", "4j", 0.5, 0, 0.1647]], "relaxed_in": "r²SCAN", "starting_structure": "a guess, made by putting other elements into another crystal's structure, and relaxing or resizing it with learned potentials"}, "values": {"mean_charges_e": {"V": 1.09, "Fe": -0.47, "Si": 0.34}, "charges_of_unlike_sites_e": {"Si1": 0.25, "Si2": 0.47, "Si3": 0.26}, "mean_basin_volumes_Å3": {"V": 8.5, "Fe": 10.9, "Si": 10.3}}, "ground_state": {"method": "r²SCAN", "program": "our DFT code", "energy_above_hull_meV_per_atom": 7, "magnetic_order": "antiferromagnetic"}, "notes_on_the_results": {"notes": ["The remaining notes are on the crystal's structure and ground state.", "In its magnetic order, a distortion strains the crystal by up to 1.6%, which is averaged out in the structure that is given."]}, "run_times": {"this_property": ["Our DFT code, r²SCAN single point with Bader charges (24 atoms, 480 k-points, spin-polarised): 2.0 min on 16 vCPUs (AMD EPYC)."]}}